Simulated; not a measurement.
{"formula": "Ta2Pd3Se8", "space_group": "Pbam", "property": "point defect", "of": {"defect": "interstitial H"}, "method": {"name": "HSE06 supercell at one k-point, with the atoms held where r²SCAN left them after a search in PBEsol, and corrected for its size", "program": "VASP 6.6.1, with our DFT code for the band gap and the permittivities, and pydefect 0.10.1 for the correction"}, "notes": ["Charges from +1 to −1 were calculated, in a supercell of 78 atoms whose images lie 10.7 Å apart. There, at one mean-value k-point, away from Γ, VASP relaxed 13 defect structures with PBEsol, and then, with r²SCAN, the best at each charge that the defect held. A relaxation stops, often at its first step in the second functional, once it is predicted to gain under 4 meV more in the first or 8 meV in the second, and that gain is counted. One that runs out of steps may have up to 50 meV left. The size correction (after Kumagai and Oba) uses a static permittivity of 11.5 to 17.7 by axis.", "This method has missed carriers that trap themselves on low-spin Co in its oxides, so it may miss one on Pd here, and a level near a band edge may in truth be deeper.", "Only its likeliest places were calculated, so a lower one may have been missed. Only the nearest neighbours are listed, so longer bonds may be left out."], "caution": "Some of these results are doubtful; see the notes after them.", "values": {"host_band_gap_eV": 1.24, "stable_charges": [1, 0, -1], "transition_levels": [{"charges": "+1/0", "above_valence_band_eV": 0.93, "below_conduction_band_eV": 0.3}, {"charges": "0/-1", "above_valence_band_eV": 1.04, "below_conduction_band_eV": 0.2}]}, "structure": {"cell": {"a": 11.053, "b": 15.456, "c": 3.583}, "sites": [["Pd", "2a", 0, 0, 0], ["Pd", "4g", 0.1406, 0.2782, 0], ["Ta", "4h", 0.2007, 0.8769, 0.5], ["Se", "4g", 0.0322, 0.8434, 0], ["Se", "4g", 0.2223, 0.9996, 0], ["Se", "4h", 0.0679, 0.3759, 0.5], ["Se", "4h", 0.2334, 0.7134, 0.5]], "relaxed_in": "r²SCAN", "starting_structure": "a calculated one from the Materials Project"}, "ground_state": {"method": "r²SCAN", "program": "our DFT code", "energy_above_hull_meV_per_atom": 0, "magnetic_order": "none"}, "notes_on_the_results": {"notes": ["VASP then ran HSE06 on three of the defect's structures and on the perfect cell, with the atoms held. Those are the states that were stable in r²SCAN or might become so, and the hybrid hasn't tested any other charge. The valence-band top is the perfect cell's highest level, moved by r²SCAN's step from its k-point to the true top, and the gap of 1.2 eV is HSE06's by our DFT code. These values leave out spin–orbit coupling, which narrows the ground state's gap by 0.02 eV.", "As the Fermi level rises through the gap, the defect's charge goes from +1 to 0, then −1. (+1/0) lies 0.93 eV above the valence-band top and 0.30 eV below the conduction-band bottom. (0/−1) lies 1.04 eV above the valence-band top and 0.20 eV below the conduction-band bottom.", "Counting from the valence-band top, the study from r²SCAN's energies, in the same gap, has (+1/−1) at 1.08 eV. Not all of that study's levels are settled.", "At a charge of +1, it has 2 Pd at 1.70 Å. At a charge of 0, with one unpaired electron and 65% of the atoms' spin on two Pd, four Ta and one H, it has 2 Pd at 1.74 Å. At a charge of −1, it has 2 Pd at 1.89 Å and 1 Ta at 2.00 Å.", "The charge 0 is stable by only 0.05 eV, which is within this method's error, so it may not be stable at all.", "The remaining notes are on the crystal's structure and ground state.", "At its size, the gap in r²SCAN is typically 20 to 40% too narrow, by our tests, and can be under half the real one."], "on_the_method": {"known_error": "This sort of defect wasn't checked systematically, but donors' levels deeper than 0.1 eV were 0.3 eV from measured ones on average, and anion vacancies' 0.5 eV."}}, "run_times": {"this_property": ["Our DFT code, r²SCAN single point (26 atoms, 20 k-points): 28 s on 4 vCPUs (AMD EPYC).", "Our DFT code, HSE06 single point with band energies (26 atoms, 24 k-points, bands at 5 k-points): 6.0 min on 32 vCPUs (AMD EPYC).", "Our DFT code, HSE06 single point (26 atoms, 24 k-points): 4.1 min on 32 vCPUs (AMD EPYC).", "Our DFT code, r²SCAN single point with band energies (26 atoms, 32 k-points, bands at 4 k-points): 44 s on 4 vCPUs (AMD EPYC).", "Our DFT code, r²SCAN DFPT Γ-point phonons, permittivity and Born charges with their ground state (26 atoms, 40 k-points, 144-point k-mesh for the density and further k-points of its own for the field's response): 18 s on one H100 GPU.", "pydefect, finite-size charge corrections, 16 runs: 2 to 6 s each on 4 vCPUs (Intel Xeon), summing to 40 s.", "Its runs, timed or not, include those on the perfect crystal, and the semilocal search for the defect's structures."]}}